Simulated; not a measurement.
{"material": "amorphous SiO₂/largely crystalline HfO₂ with an oxide layer of 50% Sc and 50% W", "family": "dipole layers between amorphous silica and largely crystalline hafnia", "design": {"dopant": "W", "codopant": "Sc", "share": 50}, "added_cations_1e14_per_cm2": {"Sc": 3.63, "W": 3.63}, "method": "Learned potentials made this structure. NEP89 quenched the two films, and PET-MAD relaxed them, and then, with every mass set to 25 u, melted the middle of the stack at 5000 K, held it at 3200 K for 4.5 ps, cooled it to 1400 K in 9 ps and then to 100 K, and relaxed it. r²SCAN at 500 eV (PAW, Γ point, dipole correction) then relaxed it for up to 12 steps, towards 0.12 eV/Å. Atoms tagged 0 stayed where the potentials put them, and those tagged 2 moved as one body. The undoped stacks' and crystalline oxides' values were calculated beforehand in the DFT code, with the same PAW files. A threshold shift is the vacuum step of a blank, which is the same stack with a layer of HfO₂, less this stack's.", "check_against_measurements": "This method missed its check: for six elements, differences between mean shifts were 0.32 V off, where 0.25 was allowed and predicting no change gives 0.44. That supports a large change's direction, and not its size. The other quantities are unchecked. Measured with Sc alone, in other stacks: −0.05 V for a whole film of its oxide, with fixed charge taken out (Adachi et al., ECS Transactions 11(4), 157, 2007). No measured shift was compared for W.", "limits": "There is no silicon channel, gate metal or fixed charge, and the layer was put at the interface by hand. The potentials have no explicit long-range electrostatics. PET-MAD's energies favour large dipoles more than r²SCAN's do, so it probably exaggerates differences between layers. The slab's free faces can set its gap. The melt's height is fixed by an assumed volume for each oxide, which the added thickness mostly repeats.", "note": "This is one small glass. Its step scatters from glass to glass by 0.6 to 1.2 V, depending on the layer, so only the mean of many is a prediction. A state's shares are as the DFT code divides it among the atoms, and another division would give other shares.", "zero_of_the_shifts": "The blank only adds HfO₂ to HfO₂, which should shift nothing, yet its vacuum step lies 0.26 ± 0.05 V from that of the stack with no layer, for an unknown cause. So the zero of these shifts is unsure by about that much, and those from the blank were mostly more negative than the measured ones. This layer's mean shift is negative from the blank and positive from the stack with no layer, so the calculation doesn't show which way it moves a threshold.", "threshold_shift_of_all_cells_V": {"mean": -0.121, "standard_error": 0.074, "cells": 128, "mean_from_the_stack_with_no_layer": 0.144}, "r2SCAN": {"vacuum_step_hafnia_less_silica_eV": -1.136, "slab_gap_eV": 2.97, "highest_filled_state_shares": {"Si": 0.08, "O": 0.92, "Hf": 0.0, "W": 0.0, "Sc": 0.0}, "lowest_empty_state_shares": {"Si": 0.0, "O": 0.37, "Hf": 0.04, "W": 0.57, "Sc": 0.02}, "threshold_shift_V": -0.717, "largest_force_left_eV_per_angstrom": 0.032, "dopants": {"Sc": {"effective_coordination_number": 5.5, "oxygen_bond_angstrom": 2.124, "share_of_its_oxygens_on_Si": 0.22, "share_of_its_oxygens_on_Hf": 0.67}, "W": {"effective_coordination_number": 4.54, "oxygen_bond_angstrom": 1.84, "share_of_its_oxygens_on_Si": 0.11, "share_of_its_oxygens_on_Hf": 0.61}}, "Si_O_Si_bridges": 43, "oxygens_on_one_Si": 9, "O_O_bonds": 0}, "structure_from_the_learned_potentials": {"cell_angstrom": [10.5, 10.5, 30.0], "elements": "Si Si Si O O O O O Si O O O O O O O O O Si O Si O O O Si O O O O O Si O Si O O Si Si O Si Si Si O O O Si O O O Si O O Si O Si Si O O O O O O O O Si O O O Si Si O Si Si Hf O O Hf Hf O Hf O O O O O O Hf O Hf O Hf Hf O O Hf Hf O O O O Hf O O Hf O O O O Hf Hf Hf O Hf O O O O O Hf O O O O O Hf O Hf Hf O Hf O O O Hf O Hf O O O O O Hf O O O O W O O O W O O Sc O O W O O Sc O O O O O Sc O W Sc O O", "tags": "10100011001001011011010010101011010110001111011001101101000110010101100012212221222112122222121212221112112111221111212111212122111122222121112111111111111111111111111111", "positions_angstrom": [[5.5, 6.207, 10.792], [5.356, 6.507, 6.084], [5.518, 1.646, 9.4], [4.18, 5.397, 5.923], [1.628, 4.806, 5.852], [1.114, 8.47, 8.018], [6.917, 5.562, 11.04], [4.214, 2.432, 14.887], [8.049, 5.33, 6.296], [6.78, 2.412, 8.749], [2.126, 1.952, 13.19], [6.089, 2.103, 6.232], [2.906, 4.525, 8.147], [5.111, 7.97, 15.006], [0.042, 10.028, 6.219], [7.999, 3.067, 11.542], [4.631, 6.342, 12.142], [6.75, 5.894, 5.491], [3.245, 5.514, 9.401], [2.192, 8.744, 14.835], [1.043, 8.726, 6.426], [5.531, 7.68, 10.036], [2.514, 9.02, 5.867], [9.442, 9.755, 8.552], [0.325, 0.969, 9.786], [4.476, 9.098, 7.77], [7.928, 0.489, 12.596], [7.927, 3.803, 6.804], [10.1, 1.822, 12.735], [8.487, 1.21, 7.001], [8.211, 4.64, 11.153], [1.234, 2.035, 10.648], [0.017, 8.71, 9.176], [10.486, 6.273, 14.097], [3.513, 2.834, 6.21], [0.993, 2.517, 12.181], [10.049, 4.884, 13.444], [0.571, 7.324, 5.766], [4.574, 1.642, 6.583], [4.758, 7.742, 8.604], [5.327, 1.544, 15.653], [5.504, 4.257, 18.477], [9.302, 1.196, 10.348], [5.371, 1.222, 10.841], [0.358, 5.767, 6.204], [8.955, 5.334, 12.376], [0.734, 9.883, 10.143], [5.62, 6.753, 7.667], [9.351, 6.058, 8.73], [2.494, 5.506, 10.871], [9.012, 4.842, 9.748], [4.083, 9.208, 6.189], [4.776, 5.124, 9.804], [3.18, 5.631, 12.431], [9.804, 0.37, 7.423], [9.768, 7.368, 9.629], [4.896, 7.964, 5.465], [0.142, 5.61, 7.825], [4.504, 1.344, 8.188], [4.395, 0.156, 15.981], [1.765, 3.459, 15.175], [0.369, 1.413, 8.128], [4.37, 0.25, 5.766], [2.952, 3.05, 14.124], [9.456, 5.36, 5.469], [3.461, 4.151, 13.054], [3.315, 7.041, 8.771], [7.719, 0.213, 14.208], [8.726, 1.631, 11.795], [8.207, 6.273, 7.616], [3.06, 4.377, 6.524], [7.349, 2.369, 7.213], [1.393, 6.891, 15.266], [10.044, 5.277, 24.479], [6.548, 8.084, 24.534], [8.224, 10.397, 20.436], [1.298, 9.235, 24.103], [10.046, 0.027, 24.48], [8.295, 3.984, 24.108], [4.878, 8.663, 19.041], [1.296, 7.765, 22.713], [1.294, 5.24, 22.521], [3.045, 5.277, 24.474], [9.444, 3.908, 14.619], [9.916, 3.754, 20.448], [3.046, 1.401, 23.004], [1.413, 6.112, 18.872], [8.298, 9.234, 24.108], [6.543, 2.834, 24.535], [6.545, 1.398, 23.01], [1.295, 3.985, 24.103], [8.294, 2.513, 22.721], [3.405, 3.606, 17.448], [3.047, 6.651, 23.005], [8.288, 4.987, 20.296], [4.804, 10.49, 22.522], [10.199, 2.962, 16.914], [3.047, 8.087, 24.53], [4.801, 5.241, 22.523], [4.796, 3.985, 24.105], [7.956, 6.431, 15.583], [3.021, 6.4, 20.944], [1.429, 10.39, 20.423], [8.297, 7.764, 22.719], [6.592, 9.176, 20.66], [5.834, 6.815, 17.154], [8.295, 5.238, 22.524], [2.965, 7.764, 19.254], [6.803, 7.803, 19.116], [3.135, 2.327, 19.087], [4.798, 7.765, 22.716], [10.044, 1.399, 23.007], [10.341, 0.322, 18.218], [10.053, 6.301, 20.777], [7.394, 8.752, 17.222], [6.527, 6.438, 20.698], [8.295, 10.488, 22.525], [6.536, 2.453, 18.933], [6.545, 5.275, 24.482], [1.26, 3.266, 18.928], [3.08, 9.184, 20.731], [2.88, 5.868, 16.367], [1.294, 10.49, 22.521], [9.829, 2.35, 18.854], [10.049, 8.086, 24.531], [4.857, 10.23, 20.412], [4.8, 9.235, 24.105], [1.294, 2.514, 22.714], [1.274, 4.901, 20.428], [0.094, 5.683, 16.669], [6.552, 1.16, 20.876], [8.692, 8.685, 19.495], [6.547, 6.648, 23.008], [4.796, 2.515, 22.715], [10.045, 6.65, 23.006], [6.546, 0.025, 24.483], [3.047, 0.027, 24.473], [6.588, 3.832, 20.57], [3.044, 2.837, 24.529], [2.99, 1.232, 20.913], [4.847, 5.091, 20.392], [3.222, 3.867, 20.431], [10.046, 2.836, 24.532], [10.098, 0.941, 20.784], [1.232, 0.506, 15.923], [3.897, 9.324, 14.809], [0.981, 8.715, 19.394], [4.853, 1.268, 19.03], [5.456, 4.756, 15.698], [6.881, 7.8, 15.832], [0.694, 4.084, 12.527], [8.111, 1.185, 18.892], [10.426, 2.033, 15.089], [8.284, 3.698, 18.455], [2.462, 6.466, 13.584], [4.543, 5.178, 17.083], [6.358, 0.998, 14.548], [6.091, 2.13, 16.913], [10.104, 7.286, 18.813], [2.184, 0.607, 18.636], [8.297, 6.256, 18.661], [7.451, 9.1, 14.561], [0.185, 8.364, 16.732], [8.962, 0.762, 15.047], [8.922, 4.711, 16.534], [2.659, 8.842, 17.457], [1.094, 9.875, 17.278], [1.485, 4.25, 17.049], [4.165, 6.18, 18.791], [4.124, 9.935, 13.255]]}, "structure_after_r2SCAN": {"cell_angstrom": [10.5, 10.5, 30.0], "elements": "Si Si Si O O O O O Si O O O O O O O O O Si O Si O O O Si O O O O O Si O Si O O Si Si O Si Si Si O O O Si O O O Si O O Si O Si Si O O O O O O O O Si O O O Si Si O Si Si Hf O O Hf Hf O Hf O O O O O O Hf O Hf O Hf Hf O O Hf Hf O O O O Hf O O Hf O O O O Hf Hf Hf O Hf O O O O O Hf O O O O O Hf O Hf Hf O Hf O O O Hf O Hf O O O O O Hf O O O O W O O O W O O Sc O O W O O Sc O O O O O Sc O W Sc O O", "tags": "10100011001001011011010010101011010110001111011001101101000110010101100012212221222112122222121212221112112111221111212111212122111122222121112111111111111111111111111111", "positions_angstrom": [[5.579, 6.236, 10.74], [5.356, 6.507, 6.084], [5.398, 1.9, 9.411], [4.18, 5.397, 5.923], [1.628, 4.806, 5.852], [1.114, 8.47, 8.018], [6.997, 5.611, 11.001], [4.406, 2.438, 14.746], [8.049, 5.33, 6.296], [6.78, 2.412, 8.749], [2.244, 1.993, 13.103], [6.089, 2.103, 6.232], [2.906, 4.525, 8.147], [5.32, 8.05, 14.909], [0.042, 10.028, 6.219], [8.055, 3.109, 11.544], [4.72, 6.378, 12.081], [6.75, 5.894, 5.491], [3.293, 5.51, 9.379], [2.395, 8.792, 14.67], [1.043, 8.726, 6.426], [5.576, 7.714, 10.004], [2.514, 9.02, 5.867], [9.442, 9.755, 8.552], [0.392, 0.984, 9.762], [4.476, 9.098, 7.77], [8.079, 0.512, 12.49], [7.927, 3.803, 6.804], [10.222, 1.904, 12.652], [8.487, 1.21, 7.001], [8.272, 4.667, 11.137], [1.338, 2.047, 10.576], [0.017, 8.71, 9.176], [10.637, 6.366, 13.982], [3.513, 2.834, 6.21], [1.122, 2.575, 12.094], [10.196, 4.968, 13.351], [0.571, 7.324, 5.766], [4.574, 1.642, 6.583], [4.758, 7.742, 8.604], [5.538, 1.594, 15.532], [5.778, 4.335, 18.276], [9.375, 1.278, 10.288], [5.058, 1.88, 10.879], [0.358, 5.767, 6.204], [9.061, 5.387, 12.311], [0.745, 9.887, 10.134], [5.62, 6.753, 7.667], [9.351, 6.058, 8.73], [2.567, 5.494, 10.84], [9.049, 4.818, 9.718], [4.083, 9.208, 6.189], [4.845, 5.159, 9.745], [3.298, 5.625, 12.36], [9.804, 0.37, 7.423], [9.764, 7.369, 9.626], [4.896, 7.964, 5.465], [0.142, 5.61, 7.825], [4.504, 1.344, 8.188], [4.622, 0.235, 15.956], [1.978, 3.535, 15.055], [0.369, 1.413, 8.128], [4.37, 0.25, 5.766], [3.136, 3.064, 14.007], [9.456, 5.36, 5.469], [3.637, 4.149, 12.931], [3.315, 7.041, 8.771], [7.927, 0.244, 14.101], [8.839, 1.703, 11.741], [8.207, 6.273, 7.616], [3.06, 4.377, 6.524], [7.349, 2.369, 7.213], [1.566, 6.967, 15.149], [10.347, 5.368, 24.268], [6.85, 8.174, 24.324], [8.521, 10.466, 20.226], [1.6, 9.326, 23.892], [10.349, 0.117, 24.269], [8.598, 4.075, 23.897], [5.173, 8.761, 18.826], [1.599, 7.856, 22.502], [1.597, 5.331, 22.31], [3.347, 5.368, 24.264], [9.631, 3.985, 14.532], [10.201, 3.841, 20.273], [3.349, 1.492, 22.794], [1.714, 6.176, 18.669], [8.601, 9.324, 23.897], [6.846, 2.925, 24.324], [6.848, 1.488, 22.799], [1.598, 4.076, 23.892], [8.596, 2.604, 22.51], [3.664, 3.695, 17.273], [3.349, 6.742, 22.794], [8.579, 5.074, 20.105], [5.107, 10.581, 22.311], [10.46, 3.064, 16.776], [3.35, 8.178, 24.319], [5.104, 5.332, 22.312], [5.099, 4.075, 23.894], [8.19, 6.467, 15.391], [3.305, 6.493, 20.739], [1.732, 10.46, 20.223], [8.599, 7.855, 22.508], [6.885, 9.26, 20.448], [6.12, 6.836, 16.992], [8.598, 5.328, 22.314], [3.262, 7.856, 19.04], [7.092, 7.881, 18.917], [3.408, 2.407, 18.892], [5.101, 7.856, 22.506], [10.346, 1.489, 22.797], [10.617, 0.41, 17.995], [10.349, 6.392, 20.564], [7.66, 8.802, 17.02], [6.833, 6.523, 20.492], [8.598, 10.579, 22.314], [6.817, 2.532, 18.744], [6.848, 5.366, 24.271], [1.539, 3.334, 18.767], [3.38, 9.267, 20.521], [3.137, 5.973, 16.229], [1.597, 10.581, 22.31], [10.108, 2.428, 18.69], [10.352, 8.177, 24.32], [5.152, 10.315, 20.204], [5.102, 9.326, 23.895], [1.596, 2.604, 22.503], [1.574, 4.991, 20.236], [0.332, 5.782, 16.547], [6.848, 1.24, 20.665], [8.984, 8.755, 19.286], [6.85, 6.739, 22.798], [5.099, 2.606, 22.505], [10.348, 6.74, 22.796], [6.849, 0.116, 24.273], [3.35, 0.118, 24.263], [6.87, 3.92, 20.378], [3.347, 2.928, 24.318], [3.271, 1.313, 20.702], [5.138, 5.17, 20.191], [3.521, 3.95, 20.231], [10.349, 2.927, 24.321], [10.398, 1.018, 20.566], [1.494, 0.59, 15.707], [4.088, 9.402, 14.785], [1.282, 8.799, 19.166], [5.129, 1.362, 18.842], [5.65, 4.838, 15.469], [7.126, 7.84, 15.645], [0.826, 4.144, 12.432], [8.395, 1.261, 18.691], [10.624, 2.114, 14.967], [8.554, 3.777, 18.3], [2.592, 6.448, 13.51], [4.803, 5.274, 16.892], [6.559, 0.998, 14.452], [6.345, 2.243, 16.734], [10.4, 7.36, 18.578], [2.462, 0.675, 18.424], [8.592, 6.322, 18.435], [7.706, 9.121, 14.378], [0.436, 8.451, 16.575], [9.168, 0.817, 14.926], [9.141, 4.812, 16.437], [2.953, 8.927, 17.224], [1.368, 9.97, 17.073], [1.744, 4.344, 16.915], [4.451, 6.268, 18.615], [4.348, 10.059, 13.258]]}, "run_times": ["melt and quench of 2 cells with the learned potential PET-MAD, 64 runs (170 atoms): 4,254 to 5,451 s each on 4 vCPUs (AMD EPYC).", "r²SCAN relaxation, 128 runs (170 atoms): 150 to 1,060 s each on 16 vCPUs (AMD EPYC, Intel Xeon).", "HSE06 single point, 4 runs (170 atoms): 448 to 1,343 s each on 16 vCPUs (AMD EPYC, Intel Xeon)."]}